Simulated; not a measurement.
{"material": "amorphous SiO₂/largely crystalline HfO₂ with an oxide layer of 75% Ba and 25% Po", "family": "dipole layers between amorphous silica and largely crystalline hafnia", "design": {"dopant": "Ba", "codopant": "Po", "share": 25}, "added_cations_1e14_per_cm2": {"Ba": 5.44, "Po": 1.81}, "method": "Learned potentials made this structure. NEP89 quenched the two films, and PET-MAD relaxed them, and then, with every mass set to 25 u, melted the middle of the stack at 5000 K, held it at 3200 K for 4.5 ps, cooled it to 1400 K in 9 ps and then to 100 K, and relaxed it. r²SCAN at 500 eV (PAW, Γ point, dipole correction) then relaxed it for up to 12 steps, towards 0.12 eV/Å. Atoms tagged 0 stayed where the potentials put them, and those tagged 2 moved as one body. The undoped stacks' and crystalline oxides' values were calculated beforehand in the DFT code, with the same PAW files. A threshold shift is the vacuum step of a blank, which is the same stack with a layer of HfO₂, less this stack's.", "check_against_measurements": "This method missed its check: for six elements, differences between mean shifts were 0.32 V off, where 0.25 was allowed and predicting no change gives 0.44. That supports a large change's direction, and not its size. The other quantities are unchecked. No measured shift was compared for Ba. No measured shift was compared for Po.", "limits": "There is no silicon channel, gate metal or fixed charge, and the layer was put at the interface by hand. The potentials have no explicit long-range electrostatics. PET-MAD's energies favour large dipoles more than r²SCAN's do, so it probably exaggerates differences between layers. The slab's free faces can set its gap. The melt's height is fixed by an assumed volume for each oxide, which the added thickness mostly repeats.", "note": "This is one small glass. Its step scatters from glass to glass by 0.6 to 1.2 V, depending on the layer, so only the mean of many is a prediction. A state's shares are as the DFT code divides it among the atoms, and another division would give other shares.", "zero_of_the_shifts": "The blank only adds HfO₂ to HfO₂, which should shift nothing, yet its vacuum step lies 0.26 ± 0.05 V from that of the stack with no layer, for an unknown cause. So the zero of these shifts is unsure by about that much, and those from the blank were mostly more negative than the measured ones.", "threshold_shift_of_all_cells_V": {"mean": -1.208, "standard_error": 0.083, "cells": 128, "mean_from_the_stack_with_no_layer": -0.944}, "r2SCAN": {"vacuum_step_hafnia_less_silica_eV": -0.368, "slab_gap_eV": 3.924, "highest_filled_state_shares": {"O": 0.91, "Si": 0.0, "Hf": 0.03, "Po": 0.05, "Ba": 0.01}, "lowest_empty_state_shares": {"O": 0.53, "Si": 0.02, "Hf": 0.05, "Po": 0.31, "Ba": 0.1}, "threshold_shift_V": -1.312, "largest_force_left_eV_per_angstrom": 0.081, "dopants": {"Ba": {"effective_coordination_number": 5.01, "oxygen_bond_angstrom": 2.701, "share_of_its_oxygens_on_Si": 0.48, "share_of_its_oxygens_on_Hf": 0.66}, "Po": {"effective_coordination_number": 4.57, "oxygen_bond_angstrom": 2.157, "share_of_its_oxygens_on_Si": 0.38, "share_of_its_oxygens_on_Hf": 0.38}}, "Si_O_Si_bridges": 41, "oxygens_on_one_Si": 13, "O_O_bonds": 0}, "structure_from_the_learned_potentials": {"cell_angstrom": [10.5, 10.5, 30.0], "elements": "O O Si O O Si O Si Si O O O Si O O O O O O O O O O Si O O O O O Si Si O Si Si O O O O Si O O O O Si Si O Si Si Si O O Si Si O Si O O O Si O O O Si O Si O O Si O O O Si O O Hf O O O Hf O Hf O O O O O O Hf O O Hf O O O O O Hf O Hf O Hf O Hf O Hf Hf O Hf Hf Hf O Hf O O Hf O O Hf O Hf O Hf O O O O O O O O Hf Hf O Hf O O O O Hf O Hf O O O O Po O O Po O O Ba O O O Ba Ba O Ba O Ba Ba", "tags": "101110010000011110111100011001100101111000100010100000101101001000011010121221211211122112111121122211222212222121212122112212211112111222211212111111111111111111", "positions_angstrom": [[0.472, 2.051, 10.517], [4.267, 9.809, 8.839], [2.033, 2.463, 10.62], [8.666, 0.512, 16.234], [2.157, 9.41, 13.099], [1.011, 0.326, 6.792], [6.202, 9.382, 6.918], [8.543, 10.106, 12.419], [4.406, 6.244, 7.26], [1.91, 1.123, 5.69], [3.037, 5.492, 7.651], [6.726, 3.792, 5.231], [10.164, 8.204, 6.679], [1.276, 6.551, 9.792], [7.459, 10.413, 13.546], [0.705, 8.429, 14.916], [9.038, 3.484, 11.572], [7.624, 4.59, 7.649], [2.417, 9.381, 10.55], [3.543, 10.347, 16.767], [4.391, 10.421, 12.201], [2.918, 1.372, 9.796], [8.337, 10.475, 7.909], [10.288, 6.881, 9.22], [7.386, 8.302, 8.957], [2.082, 3.982, 9.552], [7.936, 8.896, 11.519], [5.408, 3.419, 7.512], [9.9, 5.67, 8.214], [3.298, 9.32, 11.937], [3.23, 8.857, 17.408], [10.489, 1.35, 7.497], [3.357, 1.663, 6.217], [2.181, 5.46, 10.55], [8.288, 2.269, 6.577], [1.414, 5.038, 11.885], [3.736, 5.807, 10.718], [0.507, 7.374, 12.481], [7.657, 7.738, 10.438], [9.252, 4.658, 5.727], [2.946, 2.609, 7.498], [0.332, 9.541, 6.066], [4.093, 7.893, 12.12], [2.288, 4.052, 7.826], [7.985, 3.82, 6.258], [8.599, 2.178, 9.213], [9.343, 2.2, 10.701], [4.647, 9.438, 7.298], [2.81, 10.331, 9.322], [0.233, 6.815, 6.044], [1.908, 10.267, 8.016], [6.268, 4.406, 8.502], [8.918, 1.454, 7.815], [4.84, 5.424, 5.894], [0.672, 5.859, 13.116], [10.433, 8.205, 8.293], [9.081, 6.924, 10.313], [6.327, 3.866, 9.973], [7.622, 9.087, 7.572], [6.319, 6.952, 10.902], [4.16, 0.255, 6.444], [5.475, 5.844, 8.469], [0.701, 8.711, 13.353], [4.175, 7.852, 7.05], [10.364, 5.351, 6.682], [8.543, 8.26, 6.519], [1.026, 4.237, 6.825], [4.908, 6.543, 11.659], [5.32, 5.7, 12.944], [4.233, 2.712, 5.3], [8.71, 0.865, 11.386], [5.255, 3.833, 5.916], [6.915, 2.372, 16.976], [6.68, 0.789, 24.709], [8.48, 2.311, 20.916], [6.683, 4.289, 24.719], [1.429, 0.787, 24.71], [7.507, 0.662, 20.462], [2.725, 9.53, 24.341], [2.95, 5.288, 19.196], [3.824, 2.442, 20.672], [9.45, 2.537, 22.95], [4.384, 2.617, 18.785], [3.6, 2.99, 16.402], [5.48, 1.223, 15.116], [9.122, 7.789, 24.762], [6.728, 6.036, 22.757], [1.503, 6.905, 16.133], [7.863, 4.209, 20.69], [6.725, 9.539, 22.752], [1.799, 5.997, 20.615], [1.033, 2.249, 17.642], [4.8, 4.09, 21.174], [5.508, 8.179, 20.986], [6.729, 2.545, 22.755], [10.09, 7.068, 16.855], [8.962, 5.867, 20.702], [1.477, 6.033, 22.757], [2.727, 2.533, 24.343], [6.681, 7.79, 24.711], [7.236, 9.155, 20.679], [8.487, 7.783, 21.244], [7.976, 9.536, 24.336], [4.197, 9.532, 22.95], [0.063, 0.787, 23.236], [7.978, 2.535, 24.34], [8.509, 6.302, 18.85], [7.977, 6.036, 24.342], [2.726, 6.031, 24.345], [0.062, 7.786, 23.236], [3.87, 7.783, 24.768], [4.952, 1.492, 17.149], [3.875, 4.281, 24.769], [10.207, 1.131, 21.154], [5.311, 7.783, 23.24], [2.781, 7.633, 21.05], [4.2, 6.033, 22.957], [8.044, 0.589, 18.125], [1.429, 7.783, 24.712], [0.066, 4.286, 23.24], [4.726, 0.672, 21.159], [2.479, 3.631, 17.925], [9.122, 0.783, 24.761], [9.448, 9.537, 22.944], [9.096, 2.213, 19.008], [3.87, 0.778, 24.763], [1.48, 2.543, 22.756], [2.008, 2.871, 19.936], [0.107, 4.67, 21.097], [2.82, 2.788, 11.914], [3.652, 9.339, 20.594], [5.316, 4.285, 23.244], [6.535, 2.919, 12.964], [0.721, 1.24, 19.429], [7.753, 4.193, 14.874], [4.202, 2.536, 22.956], [1.475, 9.534, 22.754], [9.125, 4.284, 24.763], [5.311, 0.783, 23.238], [6.084, 0.184, 18.096], [9.846, 8.092, 18.48], [1.432, 4.286, 24.718], [4.075, 8.637, 18.762], [9.45, 6.036, 22.953], [2.338, 0.175, 19.919], [7.42, 1.873, 14.945], [1.616, 8.524, 17.62], [1.444, 5.061, 16.958], [7.726, 4.626, 12.86], [3.496, 7.71, 16.246], [8.006, 9.01, 18.78], [9.263, 4.494, 17.084], [10.043, 9.799, 12.983], [9.774, 5.251, 13.561], [0.263, 7.077, 19.989], [5.465, 5.857, 19.545], [5.191, 9.236, 14.493], [1.752, 5.908, 14.322], [0.785, 0.3, 15.991], [10.18, 10.223, 18.435], [3.854, 3.814, 13.975], [5.786, 1.621, 10.879]]}, "structure_after_r2SCAN": {"cell_angstrom": [10.5, 10.5, 30.0], "elements": "O O Si O O Si O Si Si O O O Si O O O O O O O O O O Si O O O O O Si Si O Si Si O O O O Si O O O O Si Si O Si Si Si O O Si Si O Si O O O Si O O O Si O Si O O Si O O O Si O O Hf O O O Hf O Hf O O O O O O Hf O O Hf O O O O O Hf O Hf O Hf O Hf O Hf Hf O Hf Hf Hf O Hf O O Hf O O Hf O Hf O Hf O O O O O O O O Hf Hf O Hf O O O O Hf O Hf O O O O Po O O Po O O Ba O O O Ba Ba O Ba O Ba Ba", "tags": "101110010000011110111100011001100101111000100010100000101101001000011010121221211211122112111121122211222212222121212122112212211112111222211212111111111111111111", "positions_angstrom": [[0.425, 2.079, 10.566], [4.267, 9.809, 8.839], [1.992, 2.46, 10.632], [8.473, 0.577, 16.267], [2.092, 9.397, 13.089], [1.011, 0.326, 6.792], [6.202, 9.382, 6.918], [8.469, 10.094, 12.422], [4.406, 6.244, 7.26], [1.91, 1.123, 5.69], [3.037, 5.492, 7.651], [6.726, 3.792, 5.231], [10.164, 8.204, 6.679], [1.276, 6.544, 9.785], [7.376, 10.445, 13.522], [0.598, 8.445, 14.914], [8.902, 3.392, 11.654], [7.624, 4.59, 7.649], [2.382, 9.355, 10.531], [3.4, 10.383, 16.792], [4.321, 10.402, 12.199], [2.864, 1.361, 9.806], [8.337, 10.475, 7.909], [10.288, 6.881, 9.22], [7.386, 8.302, 8.957], [2.059, 3.978, 9.548], [7.903, 8.844, 11.551], [5.408, 3.419, 7.512], [9.9, 5.67, 8.214], [3.236, 9.296, 11.937], [3.072, 8.903, 17.448], [10.489, 1.35, 7.497], [3.357, 1.663, 6.217], [2.16, 5.448, 10.566], [8.288, 2.269, 6.577], [1.381, 5.055, 11.899], [3.723, 5.773, 10.718], [0.445, 7.392, 12.47], [7.64, 7.722, 10.437], [9.252, 4.658, 5.727], [2.946, 2.609, 7.498], [0.332, 9.541, 6.066], [4.034, 7.872, 12.099], [2.288, 4.052, 7.826], [7.985, 3.82, 6.258], [8.599, 2.178, 9.213], [9.283, 2.172, 10.726], [4.647, 9.438, 7.298], [2.803, 10.321, 9.329], [0.233, 6.815, 6.044], [1.908, 10.267, 8.016], [6.268, 4.406, 8.502], [8.918, 1.454, 7.815], [4.84, 5.424, 5.894], [0.601, 5.879, 13.116], [10.433, 8.205, 8.293], [9.066, 6.911, 10.294], [6.338, 3.877, 9.972], [7.622, 9.087, 7.572], [6.288, 6.939, 10.878], [4.16, 0.255, 6.444], [5.475, 5.844, 8.469], [0.626, 8.723, 13.353], [4.175, 7.852, 7.05], [10.364, 5.351, 6.682], [8.543, 8.26, 6.519], [1.026, 4.237, 6.825], [4.882, 6.543, 11.653], [5.307, 5.729, 12.95], [4.233, 2.712, 5.3], [8.657, 0.8, 11.332], [5.255, 3.833, 5.916], [6.732, 2.491, 16.962], [6.536, 0.906, 24.752], [8.334, 2.419, 20.964], [6.54, 4.406, 24.762], [1.285, 0.904, 24.753], [7.362, 0.765, 20.503], [2.581, 9.647, 24.384], [2.771, 5.332, 19.238], [3.702, 2.579, 20.715], [9.306, 2.654, 22.993], [4.228, 2.688, 18.804], [3.423, 3.03, 16.408], [5.342, 1.217, 15.143], [8.978, 7.906, 24.805], [6.584, 6.153, 22.801], [1.35, 6.949, 16.172], [7.722, 4.316, 20.741], [6.581, 9.656, 22.795], [1.644, 6.079, 20.661], [0.856, 2.311, 17.668], [4.662, 4.227, 21.207], [5.361, 8.302, 21.037], [6.586, 2.663, 22.799], [9.935, 7.128, 16.886], [8.813, 5.968, 20.764], [1.333, 6.15, 22.801], [2.583, 2.65, 24.387], [6.537, 7.907, 24.754], [7.094, 9.262, 20.737], [8.36, 7.9, 21.279], [7.833, 9.653, 24.379], [4.053, 9.649, 22.993], [-0.081, 0.904, 23.279], [7.834, 2.652, 24.383], [8.349, 6.406, 18.907], [7.834, 6.153, 24.386], [2.582, 6.148, 24.388], [-0.082, 7.903, 23.28], [3.726, 7.9, 24.811], [4.793, 1.555, 17.171], [3.731, 4.399, 24.813], [10.058, 1.235, 21.196], [5.167, 7.901, 23.283], [2.655, 7.694, 21.092], [4.056, 6.151, 23.0], [7.891, 0.656, 18.192], [1.285, 7.9, 24.756], [-0.078, 4.404, 23.283], [4.526, 0.782, 21.188], [2.319, 3.669, 17.956], [8.978, 0.901, 24.804], [9.305, 9.654, 22.988], [8.925, 2.304, 19.043], [3.726, 0.895, 24.806], [1.336, 2.66, 22.8], [1.866, 2.894, 19.967], [-0.042, 4.767, 21.14], [2.811, 2.819, 11.898], [3.476, 9.428, 20.641], [5.172, 4.403, 23.287], [6.367, 2.975, 13.02], [0.562, 1.3, 19.469], [7.712, 4.195, 14.883], [4.058, 2.653, 23.0], [1.332, 9.651, 22.797], [8.981, 4.401, 24.807], [5.167, 0.901, 23.281], [5.932, 0.276, 18.131], [9.655, 8.145, 18.517], [1.289, 4.403, 24.761], [3.909, 8.683, 18.808], [9.306, 6.153, 22.997], [2.102, 0.132, 19.888], [7.271, 1.895, 14.99], [1.452, 8.594, 17.626], [1.29, 5.102, 16.987], [7.641, 4.606, 12.896], [3.351, 7.734, 16.304], [7.817, 9.091, 18.823], [9.113, 4.52, 17.177], [9.972, 9.816, 12.993], [9.698, 5.262, 13.502], [0.123, 7.156, 20.008], [5.252, 6.058, 19.592], [5.084, 9.254, 14.562], [1.654, 5.938, 14.346], [0.609, 0.317, 16.057], [9.981, 10.295, 18.463], [3.744, 3.904, 14.025], [5.693, 1.662, 10.978]]}, "run_times": ["melt and quench of 2 cells with the learned potential PET-MAD, 64 runs (162 atoms): 1,970 to 12,846 s each on 4 vCPUs (AMD EPYC, Intel Xeon).", "r²SCAN relaxation, 128 runs (162 atoms): 371 to 2,532 s each on 16 vCPUs (AMD EPYC, Intel Xeon).", "HSE06 single point, 4 runs (162 atoms): 584 to 1,464 s each on 16 vCPUs (AMD EPYC, Intel Xeon)."]}